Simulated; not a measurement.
{"material": "amorphous SiO₂/largely crystalline HfO₂ with an oxide layer of 50% Be and 50% Cs", "family": "dipole layers between amorphous silica and largely crystalline hafnia", "design": {"dopant": "Cs", "codopant": "Be", "share": 50}, "added_cations_1e14_per_cm2": {"Be": 3.63, "Cs": 3.63}, "method": "Learned potentials made this structure. NEP89 quenched the two films, and PET-MAD relaxed them, and then, with every mass set to 25 u, melted the middle of the stack at 5000 K, held it at 3200 K for 4.5 ps, cooled it to 1400 K in 9 ps and then to 100 K, and relaxed it. r²SCAN at 500 eV (PAW, Γ point, dipole correction) then relaxed it for up to 12 steps, towards 0.12 eV/Å. Atoms tagged 0 stayed where the potentials put them, and those tagged 2 moved as one body. The undoped stacks' and crystalline oxides' values were calculated beforehand in the DFT code, with the same PAW files. A threshold shift is the vacuum step of a blank, which is the same stack with a layer of HfO₂, less this stack's.", "check_against_measurements": "This method missed its check: for six elements, differences between mean shifts were 0.32 V off, where 0.25 was allowed and predicting no change gives 0.44. That supports a large change's direction, and not its size. The other quantities are unchecked. No measured shift was compared for Be. No measured shift was compared for Cs.", "limits": "There is no silicon channel, gate metal or fixed charge, and the layer was put at the interface by hand. The potentials have no explicit long-range electrostatics. PET-MAD's energies favour large dipoles more than r²SCAN's do, so it probably exaggerates differences between layers. The slab's free faces can set its gap. The melt's height is fixed by an assumed volume for each oxide, which the added thickness mostly repeats.", "note": "This is one small glass. Its step scatters from glass to glass by 0.6 to 1.2 V, depending on the layer, so only the mean of many is a prediction. A state's shares are as the DFT code divides it among the atoms, and another division would give other shares.", "zero_of_the_shifts": "The blank only adds HfO₂ to HfO₂, which should shift nothing, yet its vacuum step lies 0.26 ± 0.05 V from that of the stack with no layer, for an unknown cause. So the zero of these shifts is unsure by about that much, and those from the blank were mostly more negative than the measured ones.", "threshold_shift_of_all_cells_V": {"mean": -1.373, "standard_error": 0.101, "cells": 124, "mean_from_the_stack_with_no_layer": -1.105}, "r2SCAN": {"vacuum_step_hafnia_less_silica_eV": 0.833, "slab_gap_eV": 3.237, "highest_filled_state_shares": {"O": 0.92, "Si": 0.0, "Hf": 0.04, "Be": 0.02, "Cs": 0.02}, "lowest_empty_state_shares": {"O": 0.66, "Si": 0.32, "Hf": 0.0, "Be": 0.0, "Cs": 0.02}, "threshold_shift_V": -2.655, "largest_force_left_eV_per_angstrom": 0.103, "dopants": {"Be": {"effective_coordination_number": 3.43, "oxygen_bond_angstrom": 1.591, "share_of_its_oxygens_on_Si": 0.08, "share_of_its_oxygens_on_Hf": 0.92}, "Cs": {"effective_coordination_number": 7.59, "oxygen_bond_angstrom": 3.229, "share_of_its_oxygens_on_Si": 0.62, "share_of_its_oxygens_on_Hf": 0.44}}, "Si_O_Si_bridges": 47, "oxygens_on_one_Si": 3, "O_O_bonds": 0}, "structure_from_the_learned_potentials": {"cell_angstrom": [10.5, 10.5, 29.0], "elements": "O O Si O O O O O O Si Si Si Si O O Si O Si O O O Si Si O O Si O O Si O O O O Si O Si Si O O Si O O O O O O O O Si O O O Si O O O O Si Si Si Si O Si Si O O O O O Si O O Hf O O Hf O Hf Hf O O O Hf Hf O O Hf O Hf O Hf O O O Hf O Hf O O O O O Hf O O O O O O O O O O O O O O O O Hf O O Hf Hf O O O Hf O O Hf Hf O O O Hf O O Hf Hf O Hf Hf Hf Be O Cs O Be O O O O Cs Cs Be Cs Be", "tags": "11001001010010001110111011101010100111100110100101100101011000010011101021212121212121112222221211111221222211121111211111121122221122221221212211111111111111", "positions_angstrom": [[0.104, 1.45, 12.728], [4.336, 8.278, 9.915], [0.344, 5.976, 6.217], [9.718, 9.804, 5.406], [5.114, 2.431, 10.77], [4.152, 6.838, 7.904], [7.251, 0.693, 5.29], [9.177, 4.498, 10.981], [0.529, 8.757, 7.524], [6.774, 10.004, 11.433], [0.458, 9.596, 8.896], [3.5, 6.407, 6.477], [5.628, 5.385, 11.734], [6.832, 5.11, 6.767], [0.654, 3.058, 7.949], [5.507, 4.121, 6.636], [6.829, 10.27, 9.811], [9.502, 8.704, 11.249], [7.97, 5.878, 9.086], [6.113, 8.684, 7.91], [1.353, 2.447, 10.473], [5.616, 3.515, 9.68], [8.393, 5.895, 10.649], [4.323, 5.068, 6.02], [0.38, 8.956, 12.09], [1.826, 9.436, 11.493], [5.706, 4.115, 12.681], [5.189, 3.599, 8.144], [0.353, 2.074, 9.254], [5.562, 2.706, 5.764], [7.094, 6.082, 11.589], [8.28, 10.356, 7.493], [6.25, 0.718, 12.294], [6.818, 10.139, 8.177], [4.544, 0.043, 5.374], [1.469, 1.836, 12.028], [3.385, 2.794, 14.143], [5.755, 8.825, 11.938], [9.626, 9.276, 9.738], [5.759, 1.071, 5.927], [3.595, 9.379, 7.524], [4.551, 6.545, 12.115], [7.222, 3.394, 9.64], [9.48, 6.137, 7.147], [2.368, 2.925, 12.826], [8.721, 3.647, 7.497], [3.735, 7.748, 5.515], [1.692, 9.168, 9.882], [0.486, 8.895, 5.89], [9.384, 2.088, 9.945], [9.401, 7.082, 11.092], [1.92, 6.02, 6.695], [4.563, 8.34, 8.328], [7.586, 2.668, 12.083], [1.916, 9.595, 5.446], [5.121, 4.962, 10.245], [0.292, 7.362, 5.321], [4.437, 8.049, 11.509], [5.849, 2.363, 12.305], [8.717, 0.44, 6.022], [3.476, 9.358, 5.896], [0.119, 4.393, 5.738], [10.071, 3.192, 6.733], [8.366, 3.071, 10.747], [9.642, 1.796, 6.02], [0.574, 0.648, 8.52], [2.989, 8.486, 12.116], [2.296, 0.429, 11.813], [4.745, 2.065, 13.554], [8.234, 5.179, 7.634], [8.231, 9.421, 11.905], [5.866, 0.78, 7.523], [6.661, 5.928, 22.183], [5.911, 3.225, 16.717], [4.912, 7.042, 21.892], [6.741, 6.65, 18.184], [6.66, 4.555, 23.655], [4.785, 4.13, 19.736], [1.413, 3.264, 23.283], [5.258, 8.024, 18.644], [3.163, 4.556, 23.654], [6.738, 0.127, 19.947], [8.412, 8.515, 23.279], [4.923, 4.966, 16.153], [1.414, 9.77, 21.697], [10.226, 2.268, 15.217], [8.415, 4.195, 19.641], [10.159, 3.266, 20.219], [3.161, 5.928, 22.181], [3.161, 9.805, 23.655], [10.162, 0.682, 22.179], [10.162, 4.558, 23.656], [3.162, 2.114, 23.71], [6.662, 7.364, 23.708], [1.342, 10.027, 19.326], [1.413, 4.519, 21.7], [10.039, 6.984, 18.316], [10.141, 5.699, 20.042], [6.705, 5.657, 20.017], [6.463, 3.084, 19.637], [0.461, 10.375, 15.157], [8.41, 4.52, 21.7], [8.412, 3.264, 23.283], [10.451, 7.925, 16.607], [10.162, 2.116, 23.707], [3.161, 7.364, 23.706], [4.912, 1.793, 21.893], [10.162, 7.367, 23.707], [8.126, 8.057, 18.503], [1.387, 5.882, 18.16], [10.4, 8.578, 19.458], [8.41, 9.769, 21.695], [10.381, 10.394, 17.626], [10.156, 0.702, 19.972], [2.278, 0.676, 17.91], [3.19, 0.46, 20.133], [8.411, 7.044, 21.892], [3.165, 5.597, 20.059], [8.574, 2.456, 18.495], [6.66, 1.831, 17.987], [6.438, 6.208, 16.218], [2.672, 1.918, 15.307], [1.011, 1.528, 16.502], [6.661, 0.679, 22.183], [3.714, 4.277, 14.696], [3.194, 3.027, 19.263], [10.161, 9.808, 23.649], [1.413, 8.515, 23.279], [4.911, 9.766, 21.698], [1.413, 1.796, 21.892], [8.643, 9.965, 19.008], [1.299, 4.264, 19.518], [4.913, 4.517, 21.698], [6.663, 2.114, 23.709], [6.662, 9.806, 23.654], [4.912, 8.512, 23.282], [0.702, 2.853, 18.075], [8.412, 1.795, 21.892], [3.161, 0.679, 22.184], [3.251, 6.818, 18.33], [1.411, 7.044, 21.891], [4.878, 9.802, 19.556], [10.161, 5.93, 22.184], [4.913, 3.263, 23.281], [0.001, 9.448, 16.335], [2.803, 8.625, 19.005], [1.515, 6.572, 14.476], [7.589, 0.155, 17.464], [10.045, 2.166, 19.108], [8.516, 5.48, 18.026], [4.878, 5.354, 18.173], [3.587, 6.558, 16.408], [4.826, 0.884, 18.282], [2.035, 5.436, 10.02], [4.613, 9.955, 15.305], [3.345, 1.447, 18.782], [8.431, 4.297, 14.893], [10.437, 1.096, 14.243]]}, "structure_after_r2SCAN": {"cell_angstrom": [10.5, 10.5, 29.0], "elements": "O O Si O O O O O O Si Si Si Si O O Si O Si O O O Si Si O O Si O O Si O O O O Si O Si Si O O Si O O O O O O O O Si O O O Si O O O O Si Si Si Si O Si Si O O O O O Si O O Hf O O Hf O Hf Hf O O O Hf Hf O O Hf O Hf O Hf O O O Hf O Hf O O O O O Hf O O O O O O O O O O O O O O O O Hf O O Hf Hf O O O Hf O O Hf Hf O O O Hf O O Hf Hf O Hf Hf Hf Be O Cs O Be O O O O Cs Cs Be Cs Be", "tags": "11001001010010001110111011101010100111100110100101100101011000010011101021212121212121112222221211111221222211121111211111121122221122221221212211111111111111", "positions_angstrom": [[0.185, 1.756, 12.44], [4.33, 8.312, 9.907], [0.344, 5.976, 6.217], [9.718, 9.804, 5.406], [5.185, 2.505, 10.754], [4.152, 6.838, 7.904], [7.251, 0.693, 5.29], [9.211, 4.579, 10.966], [0.529, 8.757, 7.524], [6.779, 10.054, 11.433], [0.458, 9.596, 8.896], [3.5, 6.407, 6.477], [5.714, 5.505, 11.656], [6.832, 5.11, 6.767], [0.654, 3.058, 7.949], [5.507, 4.121, 6.636], [6.831, 10.29, 9.802], [9.52, 8.762, 11.245], [8.002, 5.923, 9.064], [6.113, 8.684, 7.91], [1.558, 2.474, 10.297], [5.682, 3.576, 9.666], [8.453, 5.982, 10.622], [4.323, 5.068, 6.02], [0.376, 9.094, 12.081], [1.837, 9.516, 11.492], [5.901, 4.233, 12.568], [5.189, 3.599, 8.144], [0.422, 2.083, 9.234], [5.562, 2.706, 5.764], [7.142, 6.274, 11.512], [8.28, 10.356, 7.493], [6.3, 0.794, 12.274], [6.818, 10.139, 8.177], [4.544, 0.043, 5.374], [1.643, 1.972, 11.88], [3.52, 3.088, 13.968], [5.714, 8.926, 11.939], [9.613, 9.308, 9.72], [5.759, 1.071, 5.927], [3.595, 9.379, 7.524], [4.592, 6.604, 12.069], [7.289, 3.446, 9.628], [9.48, 6.137, 7.147], [2.58, 3.089, 12.578], [8.721, 3.647, 7.497], [3.735, 7.748, 5.515], [1.693, 9.202, 9.884], [0.486, 8.895, 5.89], [9.47, 2.162, 9.929], [9.498, 7.137, 11.064], [1.92, 6.02, 6.695], [4.563, 8.34, 8.328], [7.69, 2.679, 12.059], [1.916, 9.595, 5.446], [5.217, 5.055, 10.173], [0.292, 7.362, 5.321], [4.428, 8.114, 11.507], [5.963, 2.457, 12.271], [8.717, 0.44, 6.022], [3.476, 9.358, 5.896], [0.119, 4.393, 5.738], [10.071, 3.192, 6.733], [8.449, 3.127, 10.735], [9.642, 1.796, 6.02], [0.574, 0.648, 8.52], [2.972, 8.522, 12.1], [2.371, 0.494, 11.786], [4.881, 2.269, 13.522], [8.234, 5.179, 7.634], [8.217, 9.42, 11.891], [5.866, 0.78, 7.523], [6.728, 6.538, 21.776], [5.992, 3.8, 16.371], [4.979, 7.652, 21.485], [6.8, 7.241, 17.772], [6.727, 5.165, 23.248], [4.848, 4.714, 19.346], [1.481, 3.874, 22.876], [5.31, 8.619, 18.198], [3.23, 5.166, 23.247], [6.794, 0.735, 19.534], [8.479, 9.125, 22.872], [4.989, 5.517, 15.774], [1.482, 10.38, 21.289], [10.354, 2.832, 14.825], [8.472, 4.787, 19.246], [10.218, 3.859, 19.841], [3.228, 6.538, 21.773], [3.228, 10.415, 23.248], [10.229, 1.292, 21.772], [10.229, 5.168, 23.248], [3.229, 2.724, 23.302], [6.729, 7.974, 23.301], [1.414, 10.573, 19.005], [1.48, 5.129, 21.292], [10.077, 7.568, 17.965], [10.2, 6.281, 19.635], [6.761, 6.262, 19.6], [6.526, 3.675, 19.26], [0.472, 10.867, 14.819], [8.477, 5.13, 21.293], [8.479, 3.874, 22.875], [10.515, 8.43, 16.228], [10.229, 2.726, 23.3], [3.228, 7.974, 23.298], [4.979, 2.403, 21.485], [10.229, 7.977, 23.3], [8.18, 8.647, 18.097], [1.447, 6.445, 17.763], [10.439, 9.152, 19.112], [8.477, 10.379, 21.288], [10.421, 10.906, 17.257], [10.222, 1.304, 19.568], [2.306, 1.246, 17.599], [3.276, 1.03, 19.746], [8.478, 7.654, 21.484], [3.241, 6.191, 19.647], [8.639, 3.056, 18.101], [6.721, 2.39, 17.633], [6.477, 6.783, 15.795], [2.746, 2.291, 15.114], [1.01, 2.005, 16.207], [6.729, 1.289, 21.775], [3.808, 4.622, 14.375], [3.259, 3.602, 18.883], [10.228, 10.418, 23.241], [1.48, 9.125, 22.872], [4.979, 10.376, 21.291], [1.48, 2.406, 21.485], [8.71, 10.543, 18.639], [1.359, 4.834, 19.125], [4.98, 5.127, 21.29], [6.73, 2.724, 23.301], [6.73, 10.416, 23.247], [4.98, 9.122, 22.874], [0.744, 3.435, 17.688], [8.479, 2.405, 21.484], [3.229, 1.289, 21.776], [3.308, 7.38, 17.925], [1.479, 7.654, 21.483], [4.941, 10.383, 19.16], [10.228, 6.54, 21.776], [4.98, 3.873, 22.874], [0.043, 9.942, 15.977], [2.859, 9.188, 18.592], [1.318, 6.51, 14.44], [7.664, 0.742, 17.077], [10.101, 2.768, 18.736], [8.568, 6.069, 17.622], [4.944, 5.937, 17.769], [3.613, 7.067, 15.987], [4.872, 1.454, 17.881], [2.101, 5.421, 10.227], [4.691, 10.2, 15.153], [3.404, 2.019, 18.409], [8.426, 4.711, 14.689], [10.472, 1.57, 13.96]]}, "run_times": ["melt and quench of 2 cells with the learned potential PET-MAD, 64 runs (158 atoms): 2,095 to 4,221 s each on 4 vCPUs (AMD EPYC, Intel Xeon).", "r²SCAN relaxation, 125 runs (158 atoms): 93 to 1,151 s each on 16 vCPUs (AMD EPYC, Intel Xeon).", "HSE06 single point, 4 runs (158 atoms): 336 to 896 s each on 16 vCPUs (AMD EPYC, Intel Xeon)."]}